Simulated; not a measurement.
{"series": "Na at charge +1 in amorphous films", "what_changes": "the film", "about": "These values are gathered from the members' own records, and the series may have further members that aren't given here. A pair of members is compared in the methods that have both. The methods disagree on it if two put it in opposite orders, each by more than any stated margin, and it's otherwise too close to tell if one is within that margin. Signs are counted likewise. A percentage is null where the mean size is within the margin. Agreement between methods doesn't show that they're right.", "quantities": [{"quantity": "the barrier to moving 10 Å from the lowest site, in eV", "methods_and_checks": ["Plane-wave PAW DFT, at Γ, as means over one to four periodic amorphous cells. The cells were quenched by a learned potential, or built by bond switching with an assumed chemistry and annealed by one, and then relaxed by DFT. r²SCAN found the structures. The other methods are single points at its lowest sites and its one or two highest tops, and may themselves prefer others. DD-PBE0 is PBE0 with 1/ε∞ of exact exchange. The guest is one added atom, and a charge is the whole cell's. The barriers missed their check, as singly charged ions' barriers in SiO₂ and As₂Se₃ were about a quarter too low, and most other films and charges are unchecked. Cells scatter by about 20%, and barriers over 2.8 eV are usually too high, as lower chains are missed."], "members": [{"member": "amorphous AlN", "note": "Some have doubts on their state or path.", "r²SCAN": 3.19, "r²SCAN+rVV10": 3.22, "PBEsol": 3.12, "HSE06": 3.13, "DD-PBE0": 3.14}, {"member": "amorphous Al₂O₃", "note": "Some have doubts on their state or path.", "r²SCAN+rVV10": 2.83, "PBEsol": 2.64, "HSE06": 2.81}, {"member": "amorphous Al₂SiO₅", "r²SCAN": 1.6, "r²SCAN+rVV10": 1.6, "PBEsol": 1.5, "HSE06": 1.6, "DD-PBE0": 1.6}, {"member": "amorphous Al₃O₃N", "note": "Some have doubts on their state or path.", "r²SCAN": 2.9, "r²SCAN+rVV10": 2.9, "HSE06": 2.83}, {"member": "amorphous As₂Se₃", "note": "r²SCAN's cells give 0.57 and 0.65. Some have doubts on their state or path."}, {"member": "amorphous CaMgSi₂O₆", "r²SCAN": 1.87, "r²SCAN+rVV10": 1.87, "PBEsol": 1.76}, {"member": "amorphous Ga₂O₃", "r²SCAN": 2.39, "r²SCAN+rVV10": 2.39, "DD-PBE0": 2.43}, {"member": "amorphous GeO₂", "note": "r²SCAN's cells give 0.45 and 0.45."}, {"member": "amorphous GeSe", "note": "r²SCAN's cells give 0.59 and 0.89.", "r²SCAN": 0.74, "r²SCAN+rVV10": 0.74, "DD-PBE0": 0.74}, {"member": "amorphous GeSe₂", "note": "r²SCAN's cells give 0.52, 0.57 and 0.61. Some have doubts on their state or path."}, {"member": "amorphous GeS₂", "note": "r²SCAN's cells give 0.57 and 0.21. Some have doubts on their state or path.", "r²SCAN": 0.39, "r²SCAN+rVV10": 0.39, "PBEsol": 0.39, "HSE06": 0.38, "DD-PBE0": 0.38}, {"member": "amorphous Ge₂As₃Se₅", "note": "r²SCAN's cells give 0.51 and 0.68. Some have doubts on their state or path.", "r²SCAN": 0.6, "r²SCAN+rVV10": 0.6}, {"member": "amorphous HfAl₂O₅", "note": "Some have doubts on their state or path.", "r²SCAN": 2.29, "PBEsol": 2.19}, {"member": "amorphous HfO₂", "note": "Some have doubts on their state or path.", "PBEsol": 2.51}, {"member": "amorphous HfSiO₄", "note": "Some have doubts on their state or path.", "r²SCAN": 1.55, "r²SCAN+rVV10": 1.55, "HSE06": 1.56, "DD-PBE0": 1.54}, {"member": "amorphous Hf₂Si₂O₅N₂", "note": "Some have doubts on their state or path.", "r²SCAN": 2.63, "r²SCAN+rVV10": 2.63, "HSE06": 2.65, "DD-PBE0": 2.65}, {"member": "amorphous InGaZnO₄", "r²SCAN": 2.02, "PBEsol": 1.89, "HSE06": 2.08, "DD-PBE0": 2.08}, {"member": "amorphous In₂O₃", "PBEsol": 2.02, "HSE06": 2.1, "DD-PBE0": 2.12}, {"member": "amorphous LaAlO₃", "PBEsol": 1.79}, {"member": "amorphous La₂Hf₂O₇", "PBEsol": 2.03, "HSE06": 2.2}, {"member": "amorphous La₂O₃", "note": "Some have doubts on their state or path. Cell 2 partly crystallised and is left out, though other metals' means in this film may include it.", "r²SCAN": 2.53, "PBEsol": 2.37, "HSE06": 2.55, "DD-PBE0": 2.56}, {"member": "amorphous La₂Si₂O₇", "r²SCAN": 1.89, "PBEsol": 1.76, "DD-PBE0": 1.89}, {"member": "amorphous MgAl₂O₄", "r²SCAN+rVV10": 2.5, "PBEsol": 2.39, "HSE06": 2.39}, {"member": "amorphous MgSiO₃", "r²SCAN": 2.25, "r²SCAN+rVV10": 2.25, "DD-PBE0": 2.15}, {"member": "amorphous Na₂Si₂O₅"}, {"member": "amorphous Nb₂O₅", "r²SCAN": 1.39, "r²SCAN+rVV10": 1.39, "HSE06": 1.35, "DD-PBE0": 1.36}, {"member": "amorphous Sc₂O₃", "note": "r²SCAN's cells give 1.90 and 2.00. Some have doubts on their state or path.", "r²SCAN+rVV10": 1.96, "HSE06": 1.98, "DD-PBE0": 1.98}, {"member": "amorphous SiBCN with 8% H", "note": "Some have doubts on their state or path.", "r²SCAN": 0.99, "r²SCAN+rVV10": 0.99, "PBEsol": 0.97, "DD-PBE0": 1.02}, {"member": "amorphous SiOCN with 11% H", "PBEsol": 0.84, "HSE06": 0.87, "DD-PBE0": 0.86}, {"member": "amorphous SiO₂", "note": "r²SCAN's cells give 0.34, 0.52, 0.44 and 0.50."}, {"member": "amorphous SiO₂ of low density", "note": "r²SCAN's cells give 0.46 and 0.42.", "PBEsol": 0.41, "HSE06": 0.41, "DD-PBE0": 0.41}, {"member": "amorphous SiO₂ of ordinary density, built by bond switching", "note": "r²SCAN's cells give 0.40 and 0.47.", "PBEsol": 0.41}, {"member": "amorphous SiO₂ with one OH group to six Si", "note": "r²SCAN's cells give 0.55, 0.49 and 0.76.", "r²SCAN": 0.6}, {"member": "amorphous SiOₓ with x = 1.5", "note": "r²SCAN's cells give 0.47 and 0.40.", "DD-PBE0": 0.41}, {"member": "amorphous SiOₓ with x = 1.75", "note": "r²SCAN's cells give 0.73 and 0.55.", "PBEsol": 0.6}, {"member": "amorphous Si₂N₂O", "note": "Some have doubts on their state or path.", "r²SCAN+rVV10": 2.46, "PBEsol": 2.46}, {"member": "amorphous Si₃N₄", "note": "Some have doubts on their state or path.", "r²SCAN": 3.36, "r²SCAN+rVV10": 3.38, "PBEsol": 3.16, "HSE06": 3.27, "DD-PBE0": 3.27}, {"member": "amorphous Si₄O₅N₂", "DD-PBE0": 0.87}, {"member": "amorphous SrTiO₃", "r²SCAN": 1.65, "r²SCAN+rVV10": 1.66, "PBEsol": 1.39}, {"member": "amorphous Ta₂O₅", "HSE06": 1.5, "DD-PBE0": 1.51}, {"member": "amorphous Ta₃N₅", "r²SCAN+rVV10": 3.91, "PBEsol": 3.65, "HSE06": 3.92, "DD-PBE0": 3.91}, {"member": "amorphous TeO₂"}, {"member": "amorphous TiO₂", "note": "Some have doubts on their state or path.", "PBEsol": 2.18, "DD-PBE0": 2.34}, {"member": "amorphous TiSi₂O₆", "note": "r²SCAN's cells give 0.67 and 0.56."}, {"member": "amorphous WO₃", "note": "r²SCAN's cells give 0.80 and 0.63.", "DD-PBE0": 0.69}, {"member": "amorphous Y₂O₃", "note": "r²SCAN's cells give 2.70. Some have doubts on their state or path. Cell 1 partly crystallised and is left out, though other metals' means in this film may include it.", "r²SCAN+rVV10": 2.66, "HSE06": 2.95}, {"member": "amorphous Y₂Si₂O₇", "note": "Some have doubts on their state or path.", "PBEsol": 2.39, "HSE06": 2.53, "DD-PBE0": 2.53}, {"member": "amorphous ZnSnO₃", "note": "Some have doubts on their state or path.", "PBEsol": 1.85}, {"member": "amorphous Zn₂SiO₄", "note": "Some have doubts on their state or path.", "HSE06": 1.98, "DD-PBE0": 1.98}, {"member": "amorphous ZrO₂", "note": "Some have doubts on their state or path.", "r²SCAN+rVV10": 3.09, "PBEsol": 2.88, "HSE06": 3.03, "DD-PBE0": 3.03}, {"member": "amorphous ZrSiO₄", "r²SCAN": 1.65, "r²SCAN+rVV10": 1.65, "PBEsol": 1.55, "HSE06": 1.62, "DD-PBE0": 1.59}, {"member": "amorphous Zr₂Al₂O₇", "PBEsol": 2.18}, {"member": "amorphous silicon oxycarbide with 9% C and no H", "note": "r²SCAN's cells give 0.73, 0.54 and 0.55.", "r²SCAN": 0.6}, {"member": "amorphous sp²-bonded BN", "note": "Some have doubts on their state or path.", "r²SCAN": 1.61, "r²SCAN+rVV10": 1.6, "PBEsol": 1.35, "DD-PBE0": 1.59}, {"member": "borophosphosilicate glass with three B and two P to 14 Si", "r²SCAN+rVV10": 1.25, "PBEsol": 1.2, "HSE06": 1.31, "DD-PBE0": 1.4}, {"member": "borosilicate glass with four B to 15 Si", "note": "r²SCAN's cells give 0.30 and 0.67.", "r²SCAN": 0.48, "r²SCAN+rVV10": 0.48}, {"member": "densified amorphous SiO₂"}, {"member": "fluorosilicate glass (SiOF) with 7% F", "note": "r²SCAN's cells give 0.47, 0.49 and 0.43.", "DD-PBE0": 0.48}, {"member": "hydrogenated amorphous carbon (a-C:H) with 36% H", "note": "r²SCAN's cells give 0.79 and 0.90.", "r²SCAN": 0.85, "r²SCAN+rVV10": 0.85, "PBEsol": 0.83, "HSE06": 0.86, "DD-PBE0": 0.86}, {"member": "hydrogenated amorphous silicon carbide (SiC:H) with 42% H", "note": "r²SCAN's cells give 0.88, 0.81 and 0.54.", "r²SCAN": 0.75, "r²SCAN+rVV10": 0.75}, {"member": "hydrogenated amorphous silicon carbonitride (SiCN:H) with 21% H", "note": "Some have doubts on their state or path.", "r²SCAN": 1.65, "r²SCAN+rVV10": 1.68}, {"member": "hydrogenated amorphous silicon carbonitride (SiCN:H) with 39% H", "note": "r²SCAN's cells give 0.93, 0.76, 0.72 and 0.98.", "r²SCAN": 0.85, "r²SCAN+rVV10": 0.85, "PBEsol": 0.84, "HSE06": 0.86, "DD-PBE0": 0.87}, {"member": "hydrogenated amorphous silicon nitride (SiN:H) with 20% H", "note": "Some have doubts on their state or path.", "r²SCAN": 1.25, "PBEsol": 1.2}, {"member": "hydrogenated amorphous silicon, with 10% H", "note": "Some have doubts on their state or path.", "r²SCAN+rVV10": 1.96, "DD-PBE0": 1.85}, {"member": "organosilicate glass (SiCOH) with CH₂ as a quarter of its bridges", "note": "r²SCAN's cells give 0.62, 0.66 and 0.80.", "r²SCAN": 0.69, "PBEsol": 0.69}, {"member": "organosilicate glass (SiCOH) with one methyl group to each Si", "note": "r²SCAN's cells give 1.10, 0.49 and 0.70.", "r²SCAN+rVV10": 0.77, "HSE06": 0.75}, {"member": "organosilicate glass (SiCOH) with one methyl group to three Si", "note": "r²SCAN's cells give 0.59, 0.63 and 0.58.", "r²SCAN": 0.6, "r²SCAN+rVV10": 0.6, "HSE06": 0.6}, {"member": "organosilicate glass (SiCOH) with two methyl groups to three Si", "note": "r²SCAN's cells give 0.92, 0.66, 0.65 and 0.95.", "DD-PBE0": 0.77}, {"member": "phosphosilicate glass with one P to eight Si", "note": "r²SCAN's cells give 0.88, 0.91 and 0.96.", "PBEsol": 0.87}, {"member": "porous organosilicate glass (SiCOH) with two methyl groups to three Si", "note": "r²SCAN's cells give 0.64, 0.63 and 0.64. Some have doubts on their state or path."}, {"member": "silicon-rich hydrogenated amorphous silicon nitride (SiN:H) with 13% H", "note": "Some have doubts on their state or path.", "PBEsol": 2.15, "HSE06": 2.27, "DD-PBE0": 2.27}]}]}